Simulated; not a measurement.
{"formula": "Ga(SO4)F", "space_group": "C2/c", "property": "band gap under pressure", "method": {"name": "r²SCAN, from cells of slightly less and more volume with the shape and atoms relaxed, at 0 K", "program": "dft", "known_error": "In our tests of r²SCAN on nine mostly stiff crystals without moments, the gap's dE/d ln V was on average 1.0 eV from the measured one and its dE/dP 7 meV per GPa, though a soft crystal's error per GPa can be many times that."}, "notes": ["The remaining notes are on the crystal's structure and ground state.", "The gap in r²SCAN is typically 20 to 30% too narrow, by our tests."], "structure": {"cell": {"a": 7.17, "b": 7.021, "c": 7.179, "beta": 119.77}, "sites": [["Ga", "4c", 0.25, 0.25, 0], ["S", "4e", 0, 0.1336, 0.25], ["O", "8f", 0.0986, 0.261, 0.1606], ["O", "8f", 0.1662, 0.0156, 0.4229], ["F", "4e", 0, 0.6639, 0.25]], "relaxed_in": "r²SCAN", "starting_structure": "a calculated one, made by putting other elements into a structure from the Materials Project or the Crystallography Open Database and relaxing it with the learned potential PET-OMat"}, "values": {"gap_slope_with_pressure_meV_per_GPa": 117, "gap_slope_with_log_volume_eV": -8.09, "least_direct_gap_slope_with_log_volume_eV": -8.09, "hydrostatic_bulk_modulus_GPa": 69.1}, "ground_state": {"method": "r²SCAN", "program": "dft", "energy_above_hull_meV_per_atom": 0, "band_gap_eV": 4.97, "magnetic_order": "none"}, "notes_on_the_results": {"notes": ["With 2% less and more volume (steps of 0.02 in ln V), and the shape and atoms relaxed, the pressure changes by +1.49 and −1.27 GPa, which is a bulk modulus of 69.1 GPa. Each 1% of volume changes a by 0.06%, b by 0.70% and c by 0.22%, and the angles too.", "The r²SCAN gap changes by +162 meV when squeezed and by −162 meV when stretched, so dE/d ln V is −8.09 eV and dE/dP is 117.0 meV per GPa.", "The gap stays direct, so the least direct gap has nearly the same slope."]}, "run_times": {"this_property": ["r²SCAN relaxation in a fixed cell, 9 runs (14 atoms, 243 k-points): from 10 s (3 steps) to 21 s (6 steps) on 16 vCPUs, summing to 2.4 min.", "r²SCAN single point with band energies, 3 runs (14 atoms, 72 k-points, bands at 42 k-points): 10 to 16 s each on 4 vCPUs (AMD EPYC), summing to 37 s.", "Together these used 41 vCPU-minutes."]}}